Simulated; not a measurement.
{"formula": "Ni5Cu2Zn5", "space_group": "C2/m", "property": "plasma frequency and Fermi velocity", "method": {"name": "r²SCAN", "program": "The DFT code and BoltzTraP2 26.3.1", "known_error": "In our tests on 28 metals, its plasma frequencies missed the measured ones by 13% in the median and were mostly too high, most of all in the magnets Fe and FeSn, at 1.7 and 2.6 times the measured."}, "notes": ["BoltzTraP2 interpolated the bands from 2886 irreducible k-points. The sums over the Fermi surface are at 300 K, without spin–orbit coupling. The plasma frequency is Drude's, unscreened. All electrons are taken to have one mean free path λ, which isn't calculated. Correlations that make electrons heavier are left out."], "values": {"plasma_frequency_eV": 4.94, "rms_fermi_velocity_1e5_m_per_s": 5.11, "resistivity_times_mean_free_path_1e-16_ohm_m2": 11.6, "lowest_plasma_frequency_eV": 3.94, "highest_plasma_frequency_eV": 5.54, "resistivity_times_mean_free_path_along_best_axis_1e-16_ohm_m2": 9.62, "resistivity_times_mean_free_path_along_worst_axis_1e-16_ohm_m2": 15.4}, "structure": {"cell": {"a": 11.038, "b": 3.505, "c": 8.102, "beta": 117.34}, "sites": [["Ni", "2a", 0, 0, 0], ["Ni", "4i", 0.0827, 0, 0.7499], ["Ni", "4i", 0.166, 0, 0.5005], ["Cu", "4i", 0.3326, 0, 0.0011], ["Zn", "2d", 0, 0.5, 0.5], ["Zn", "4i", 0.2515, 0, 0.2509], ["Zn", "4i", 0.4202, 0, 0.752]], "relaxed_in": "r²SCAN", "starting_structure": "a calculated one from the Alexandria database"}, "ground_state": {"method": "r²SCAN", "program": "dft", "energy_above_hull_meV_per_atom": 61, "magnetic_order": "none"}, "notes_on_the_results": {"notes": ["The plasma frequency is 5.54 eV along b, 5.20 at 8° from the normal to the ab plane and 3.94 at 8° from a, with a root mean square of 4.94. On their own k-mesh, these sums have 0.41 states per eV and atom at the Fermi level.", "The resistivity times λ is 9.62 × 10⁻¹⁶ Ω m² along b, 11.0 at 12° from the normal to the ab plane and 15.4 at 12° from a, with a harmonic mean of 11.6."]}, "run_times": {"this_property": ["r²SCAN single point with band energies, 10 runs (12 atoms, 300 k-points): from 14 s (bands at 144 k-points) to 55 s (bands at 320 k-points) on 16 vCPUs (Intel Xeon), summing to 6.4 min.", "BoltzTraP2, band interpolation and Boltzmann transport, 4 runs (12 atoms): from 10 s (8 bands, 144 irreducible k-points) to 74 s (9 bands, 2,886 irreducible k-points) on 4 vCPUs (AMD EPYC), summing to 1.9 min.", "Together these used 1.8 vCPU-hours."]}}